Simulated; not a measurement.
{"formula": "TlScS2", "space_group": "P6_3/mmc", "property": "electric field gradients and quadrupole couplings", "method": {"name": "r²SCAN", "program": "dft", "known_error": "In our tests on 74 crystals, 83 quadrupole couplings of various elements lay typically 10% from the measured ones, and within 25% four times in five, though small ones can be far off."}, "notes": ["The gradients are for atoms at rest. Vzz is the tensor's principal value of largest size. A coupling is the size of eQVzz/h, for the isotope's tabulated quadrupole moment Q (Stone, IAEA, INDC(NDS)-0833, 2021).", "Spin–orbit coupling is left out, which can move the gradients at and beside Tl. In our tests it moved some heavy elements' by next to nothing, and Bi's in Bi₂Se₃ by over half.", "We haven't compared a gradient at Tl with measurement, so the known error doesn't cover it.", "The remaining notes are on the crystal's structure and ground state.", "With spin–orbit coupling a gap in r²SCAN is usually too narrow, so it needn't be nearer the real one than the gap without."], "caution": "The crystal's structure or ground state is in some doubt; see the notes after the results.", "values": {"sites": {"Tl": {"Vzz_1e21_V_per_m2": -10.1, "asymmetry": 0.0}, "Sc": {"Vzz_1e21_V_per_m2": 0.38, "asymmetry": 0.0, "Vzz_axis": "along c", "isotope": "45Sc", "quadrupole_coupling_size_MHz": 2.01, "highest_NQR_line_MHz": 0.432}, "S": {"Vzz_1e21_V_per_m2": 1.2, "asymmetry": 0.0, "isotope": "33S", "quadrupole_coupling_size_MHz": 2.02, "highest_NQR_line_MHz": 1.01}}}, "structure": {"cell": {"a": 3.785, "c": 14.961}, "sites": [["Tl", "2c", "1/3", "2/3", 0.25], ["Sc", "2a", 0, 0, 0], ["S", "4f", "1/3", "2/3", 0.5945]], "relaxed_in": "r²SCAN", "starting_structure": "a calculated one from the Materials Project"}, "ground_state": {"method": "r²SCAN", "program": "dft", "energy_above_hull_meV_per_atom": 0, "magnetic_order": "none"}, "notes_on_the_results": {"notes": ["The remaining notes are on the crystal's structure and ground state.", "Without spin–orbit coupling, a narrow gap in r²SCAN of a compound of Sb, Te, Hg or Tl can be too wide as well as too narrow."]}, "run_times": {"this_property": ["r²SCAN single point with electric field gradients (8 atoms, 300 k-points): 5 s on 4 vCPUs (AMD EPYC)."]}}